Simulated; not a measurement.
{"material": "amorphous Si₅₁B₂₇Ba₂₂ oxide", "family": "silicate glasses and oxynitrides", "design": {"base": "Si", "second": "B", "second_percent": 27, "third": "Ba", "third_percent": 22, "fourth": null, "fourth_percent": 0, "nitrogen": 0}, "nominal_atomic_percent": {"B": 10.21, "Ba": 8.32, "O": 62.19, "Si": 19.28}, "method": "One cell of this glass, which learned potentials quenched from the melt and DFT then relaxed. One cell's values scatter about the glass's. Springs kept the hot anions from pairing. So fast a quench leaves more disorder than a real glass has, and the composition may really crystallise or unmix. VASP then calculated the cells in r²SCAN+rVV10 at one k-point, without spin. A cell counts as relaxed if no force is over 0.15 eV/Å. A learned potential proposes how the ions follow a strain or a field, and directions in which it slides are pinned. That can leave one cell's modulus a fifth too high. The moduli are Voigt's averages, an upper bound. Neighbours are counted within 1.32 times the cation's usual distance to its three nearest anions, and their means are over the cations. The mean bond length averages each kind of bond's median. The formation energy is from the elements' crystals and molecules, whose runs had their own cutoff and k-meshes, with no correction. The electrons' responses are plain r²SCAN's. The spectrum is of independent electrons on a finer mesh, with the empty bands raised by HSE06's shift. Tauc's line is fitted where α is 30,000 to 200,000 per cm, and no gap is given where it ends well below the cells' lowest transitions. The index is at 633 nm, from ε∞ in a finite field, with that spectrum's dispersion.", "check_against_measurements": {"summary": "Against measurements on dense films and bulk glasses of oxides and oxynitrides, this method's mean error, and its root-mean-square error in a change, were: density 1% low and 5% (45 cases); Young's modulus 18% low and 21% (29 cases); index 1% high and 3% (34 cases); dielectric constant κ 3% low and 37% (76 cases); Tauc gap 13% low and 23% (31 cases, and 1 with no value). Over amorphous materials of all sorts, they were 1% high and 2% for 50 bond lengths, and 1% high and 13% for 53 coordination numbers. No formation energy or thermal conductivity was compared.", "properties": {"density": {"bar": "met", "least_change_taken_as_resolved": "12%"}, "Young's modulus": {"bar": "missed, with an error in a change of 21% (23% among films), against a bar of 11% and 64% for predicting no change", "least_change_taken_as_resolved": "26%"}, "refractive index": {"bar": "missed, with an error in a change of 4.1% among films, against a bar of 3.5% and 19% for predicting no change", "least_change_taken_as_resolved": "7%"}, "dielectric constant κ": {"bar": "missed, with an error in a change of 37% (45% among films), against a bar of 15% and 90% for predicting no change", "least_change_taken_as_resolved": "57%"}, "Tauc gap": {"bar": "missed, with an error in a change of 23%, against a bar of 9% and 39% for predicting no change", "least_change_taken_as_resolved": "26%"}, "mean bond length": {"bar": "missed, with an error in a change of 2.7% among films, against a bar of 2% and 22% for predicting no change", "least_change_taken_as_resolved": "4%"}, "mean coordination number": {"bar": "missed, with an error in a change of 13% (15% among films), against a bar of 10% and 69% for predicting no change", "least_change_taken_as_resolved": "17%"}}}, "atoms_in_the_cell": {"B": 10, "Ba": 9, "O": 62, "Si": 19}, "density_g_per_cm3": 3.16, "youngs_modulus_gpa": 53.73, "mean_coordination": 4.553, "mean_bond_length_angstrom": 2.03, "formation_energy_ev_per_atom": -2.97, "static_dielectric_constant": 5.988, "refractive_index": 1.566, "tauc_gap_ev": 6.646, "bulk_modulus_gpa": 38.319, "shear_modulus_gpa": 21.216, "electronic_dielectric_constant": 2.418, "hse06_gap_between_levels_at_gamma_ev": 5.718, "failures": [], "structure_from_the_learned_potential": {"cubic_cell_side_angstrom": 11.49, "positions_angstrom": {"B": [[1.175, 3.725, 2.495], [9.63, 6.401, 3.696], [3.407, 4.924, 2.176], [2.508, 0.324, 4.423], [6.578, 8.31, 4.48], [10.082, 4.365, 2.5], [7.995, 1.675, 7.561], [2.99, 2.316, 7.356], [0.322, 8.001, 6.09], [9.953, 6.335, 6.113]], "Ba": [[11.422, 10.203, 10.964], [0.875, 6.795, 1.683], [3.077, 5.444, 5.691], [8.732, 3.46, 10.611], [7.038, 4.484, 6.596], [8.992, 9.616, 7.2], [3.125, 1.034, 1.129], [7.633, 9.52, 1.324], [11.292, 2.328, 7.888]], "O": [[9.436, 6.892, 9.415], [9.34, 5.893, 4.952], [4.893, 3.559, 5.113], [2.182, 4.629, 2.894], [2.217, 3.275, 6.861], [9.91, 5.494, 7.18], [4.113, 5.943, 2.958], [10.309, 7.539, 3.48], [3.084, 1.552, 4.258], [10.0, 1.086, 3.442], [8.029, 0.427, 8.16], [3.546, 10.673, 9.064], [9.421, 3.267, 1.999], [1.562, 0.078, 5.389], [0.397, 6.719, 8.452], [4.71, 6.628, 10.645], [2.45, 5.731, 9.712], [7.224, 1.812, 6.399], [4.371, 4.032, 10.787], [5.557, 7.637, 1.452], [7.738, 2.35, 3.864], [6.276, 5.178, 0.728], [9.946, 1.099, 9.965], [10.204, 9.453, 1.714], [2.885, 10.814, 3.559], [6.218, 2.593, 0.582], [5.302, 6.372, 6.835], [7.285, 7.644, 8.2], [3.183, 8.346, 2.54], [8.124, 1.059, 1.553], [4.009, 1.641, 6.696], [1.28, 2.595, 1.896], [7.382, 0.88, 10.599], [6.758, 8.438, 5.883], [10.197, 0.561, 6.145], [8.839, 10.155, 9.936], [2.583, 8.187, 8.746], [5.744, 11.455, 1.055], [7.368, 5.209, 9.265], [7.249, 7.32, 10.922], [8.551, 2.771, 8.05], [2.945, 9.762, 6.688], [9.365, 5.537, 2.641], [5.541, 0.998, 4.611], [5.254, 7.991, 4.11], [4.261, 3.776, 1.898], [11.402, 4.421, 2.771], [5.053, 8.844, 7.927], [2.756, 1.827, 8.649], [1.248, 7.235, 5.617], [0.347, 9.354, 6.503], [0.828, 9.052, 3.318], [10.152, 10.075, 4.363], [0.978, 7.695, 10.836], [2.99, 5.565, 0.84], [7.552, 8.452, 3.618], [1.225, 11.288, 8.001], [8.032, 11.412, 4.744], [1.718, 0.463, 10.536], [1.876, 10.243, 1.226], [10.437, 7.592, 6.219], [10.727, 4.495, 9.464]], "Si": [[9.704, 0.104, 4.726], [1.59, 7.132, 9.489], [8.627, 0.23, 9.721], [6.762, 1.052, 0.596], [2.194, 9.657, 2.639], [5.281, 3.88, 0.661], [10.528, 5.864, 8.714], [2.375, 0.329, 9.122], [5.978, 7.752, 7.173], [3.549, 9.336, 8.139], [7.801, 6.713, 9.444], [10.682, 9.124, 3.182], [8.828, 1.932, 2.72], [4.386, 2.065, 5.158], [5.951, 6.682, 0.184], [7.09, 1.232, 4.899], [1.498, 10.482, 6.594], [3.571, 5.462, 10.813], [4.544, 7.477, 2.765]]}}, "structure_relaxed_by_dft": {"cubic_cell_side_angstrom": 11.467, "positions_angstrom": {"B": [[1.104, 3.752, 2.481], [9.496, 6.427, 3.708], [3.377, 4.918, 2.153], [2.466, 0.337, 4.442], [6.661, 8.179, 4.43], [9.996, 4.387, 2.528], [7.999, 1.641, 7.551], [2.982, 2.32, 7.31], [0.324, 7.998, 6.104], [9.899, 6.341, 6.115]], "Ba": [[11.415, 10.271, 11.0], [0.828, 6.804, 1.585], [3.083, 5.451, 5.617], [8.736, 3.425, 10.598], [7.041, 4.459, 6.571], [8.995, 9.587, 7.217], [3.099, 1.065, 1.224], [7.634, 9.456, 1.281], [11.287, 2.347, 7.882]], "O": [[9.436, 6.919, 9.395], [9.215, 5.928, 4.985], [4.897, 3.546, 5.081], [2.14, 4.638, 2.859], [2.218, 3.283, 6.801], [9.901, 5.492, 7.183], [4.109, 5.92, 2.944], [10.316, 7.473, 3.478], [3.052, 1.563, 4.237], [9.985, 1.057, 3.446], [8.04, 0.4, 8.167], [3.569, 10.67, 9.032], [9.384, 3.259, 2.022], [1.506, 0.126, 5.406], [0.407, 6.747, 8.414], [4.712, 6.609, 10.578], [2.432, 5.733, 9.667], [7.188, 1.754, 6.407], [4.355, 4.018, 10.746], [5.53, 7.622, 1.419], [7.729, 2.329, 3.886], [6.25, 5.162, 0.722], [9.946, 1.083, 9.964], [10.184, 9.405, 1.722], [2.844, 10.783, 3.609], [6.198, 2.574, 0.594], [5.297, 6.357, 6.808], [7.27, 7.633, 8.19], [3.192, 8.333, 2.565], [8.103, 1.04, 1.568], [3.996, 1.623, 6.658], [1.162, 2.612, 1.887], [7.377, 0.887, 10.591], [6.839, 8.348, 5.831], [10.144, 0.534, 6.158], [8.814, 10.112, 9.981], [2.65, 8.166, 8.662], [5.727, 11.403, 1.064], [7.393, 5.189, 9.244], [7.249, 7.299, 10.898], [8.565, 2.75, 8.014], [2.934, 9.81, 6.649], [9.221, 5.519, 2.684], [5.515, 0.976, 4.574], [5.31, 7.969, 4.069], [4.22, 3.754, 1.88], [11.323, 4.487, 2.781], [5.086, 8.886, 7.806], [2.742, 1.844, 8.607], [1.269, 7.25, 5.64], [0.331, 9.351, 6.543], [0.822, 8.999, 3.329], [10.126, 10.018, 4.379], [1.025, 7.773, 10.761], [2.984, 5.573, 0.818], [7.652, 8.205, 3.562], [1.219, 11.276, 8.034], [8.0, 11.351, 4.721], [1.78, 0.505, 10.557], [1.874, 10.229, 1.258], [10.417, 7.586, 6.202], [10.738, 4.531, 9.498]], "Si": [[9.674, 0.072, 4.727], [1.622, 7.163, 9.424], [8.619, 0.21, 9.731], [6.74, 1.033, 0.608], [2.184, 9.624, 2.669], [5.259, 3.86, 0.652], [10.527, 5.88, 8.706], [2.398, 0.351, 9.127], [5.997, 7.734, 7.122], [3.581, 9.354, 8.073], [7.804, 6.702, 9.422], [10.654, 9.061, 3.196], [8.812, 1.914, 2.731], [4.373, 2.057, 5.121], [5.937, 6.663, 0.161], [7.062, 1.199, 4.898], [1.468, 10.495, 6.605], [3.558, 5.454, 10.762], [4.546, 7.456, 2.75]]}}, "run_times": ["melt and quench on the learned potential PET-MAD-S 1.6 (with VASP's single points, to correct its pressure), 6 runs (98 to 100 atoms): 3,056 to 3,287 s each on 4 vCPUs (AMD EPYC).", "r²SCAN+rVV10 relaxation in VASP, 6 runs (98 to 100 atoms): 257 to 1,413 s each on 16 vCPUs (AMD EPYC).", "r²SCAN response to a field in VASP, 4 runs (98 to 100 atoms): 1,050 to 1,658 s each on 16 vCPUs (AMD EPYC, Intel Xeon).", "r²SCAN+rVV10 force constants in VASP, 4 runs (98 to 100 atoms): 386 to 775 s each on 16 vCPUs (AMD EPYC).", "r²SCAN+rVV10 elastic constants in VASP, 6 runs (98 to 100 atoms): 562 to 1,096 s each on 16 vCPUs (AMD EPYC, Intel Xeon).", "HSE06 levels in VASP, 4 runs (98 to 100 atoms): 141 to 277 s each on 16 vCPUs (AMD EPYC, Intel Xeon).", "r²SCAN optical spectrum in VASP, 4 runs (98 to 100 atoms): 322 to 549 s each on 16 vCPUs (AMD EPYC, Intel Xeon)."]}